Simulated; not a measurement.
{"formula": "FeMoSbO6", "space_group": "P4_2nm", "property": "band gap and magnetic moments under pressure", "method": {"name": "r²SCAN+U (U = 2.5 eV on Fe and 2.7 eV on Mo), from cells of slightly less and more volume with the shape and atoms relaxed, at 0 K", "program": "dft", "known_error": "In our tests of r²SCAN on nine mostly stiff crystals without moments, the gap's dE/d ln V was on average 1.0 eV from the measured one and its dE/dP 7 meV per GPa, though a soft crystal's error per GPa can be many times that, and those tests say nothing of a magnet's slopes."}, "notes": ["The slopes leave out spin–orbit coupling, which can change them.", "The remaining notes are on the crystal's structure and ground state.", "The gap in r²SCAN+U may be too narrow, but a U on Mo or W can also open a gap in a crystal that is really a metal.", "r²SCAN+U can choose the wrong magnetic order, or give one to a crystal that really has none."], "values": {"gap_slope_with_pressure_meV_per_GPa": -9.5, "gap_slope_with_log_volume_eV": 1.92, "least_direct_gap_slope_with_log_volume_eV": 1.88, "log_moment_slope_with_log_volume": 0.18, "hydrostatic_bulk_modulus_GPa": 202}, "structure": {"cell": {"a": 4.633, "c": 9.487}, "sites": [["Fe", "2a", 0, 0, 0], ["Mo", "2a", 0, 0, 0.3345], ["Sb", "2a", 0, 0, 0.6648], ["O", "4c", 0.1896, 0.1896, 0.4976], ["O", "4c", 0.2015, 0.2015, 0.1728], ["O", "4c", 0.2082, 0.2082, 0.821]], "relaxed_in": "r²SCAN+U (U = 2.5 eV on Fe and 2.7 eV on Mo)", "starting_structure": "a calculated one from the Alexandria database"}, "ground_state": {"method": "r²SCAN+U", "program": "dft", "energy_above_hull_meV_per_atom": 34, "band_gap_eV": 0.86, "band_gap_with_spin_orbit_eV": 0.84, "magnetic_order": "antiferromagnetic"}, "notes_on_the_results": {"notes": ["With 2% less and more volume (steps of 0.02 in ln V), and the shape and atoms relaxed, in the same magnetic order, the pressure changes by +4.22 and −3.85 GPa, which is a bulk modulus of 202 GPa. Each 1% of volume changes a by 0.38% and c by 0.23%.", "The r²SCAN+U gap changes by −35 meV when squeezed and by +42 meV when stretched, so dE/d ln V is 1.92 eV and dE/dP is −9.5 meV per GPa.", "The least direct gap changes by −34 meV when squeezed and by +41 meV when stretched, so its dE/d ln V is 1.88 eV and its dE/dP is −9.3 meV per GPa.", "The integral of the spin density's size, which is 0.55 μB per atom, changes by −0.37% when squeezed and by +0.37% when stretched, so d ln m/d ln V is 0.18."]}, "run_times": {"this_property": ["r²SCAN+U relaxation in a fixed cell, 5 runs (36 atoms, 100 k-points, spin-polarised): from 52 s (5 steps) to 1.8 min (6 steps) on 16 vCPUs, summing to 5.7 min.", "r²SCAN+U single point with band energies, 3 runs (36 atoms, 100 k-points, spin-polarised): from 46 s to 52 s (both of those: bands at 34 k-points) on 16 vCPUs (Intel Xeon), summing to 2.5 min.", "Together these used 2.2 vCPU-hours."]}}